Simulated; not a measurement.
{"formula": "Ti6In2Ge", "space_group": "P-62m", "property": "electric field gradients and quadrupole couplings", "method": {"name": "r²SCAN", "program": "dft", "known_error": "In our tests on 74 crystals, none a known magnet or with a U, 83 quadrupole couplings lay typically 10% from the measured ones, but small ones can be far off, and in four salts with nearly degenerate d orbitals Fe's Mössbauer splittings were mostly 1.6 to 3 times too large."}, "notes": ["The gradients are for atoms at rest. Vzz is the tensor's principal value of largest size. A coupling is the size of eQVzz/h, for the isotope's tabulated quadrupole moment Q (Stone, IAEA, INDC(NDS)-0833, 2021). A site's number counts its element's sites in the structure's order.", "Spin–orbit coupling is left out, which can move the gradients at and beside In. In our tests it moved some heavy elements' by next to nothing, and Bi's in Bi₂Se₃ by over half.", "The remaining notes are on the crystal's structure and ground state.", "r²SCAN can give a metal moments that are too large, or that the real one lacks, and can choose the wrong order."], "caution": "Some of these results are doubtful; see the notes after them.", "values": {"sites": {"Ti1": {"Vzz_1e21_V_per_m2": 0.77, "asymmetry": 0.3, "isotope": "49Ti", "quadrupole_coupling_size_MHz": 4.58, "highest_NQR_line_MHz": 0.972}, "Ti2": {"Vzz_1e21_V_per_m2": -2.55, "asymmetry": 0.97, "isotope": "49Ti", "quadrupole_coupling_size_MHz": 15.2, "highest_NQR_line_MHz": 2.93}, "In": {"Vzz_1e21_V_per_m2": 17.9, "asymmetry": 0.03, "Vzz_axis": "along c", "isotope": "115In", "quadrupole_coupling_size_MHz": 335, "highest_NQR_line_MHz": 55.8}, "Ge": {"Vzz_1e21_V_per_m2": -1.25, "asymmetry": 0.67, "isotope": "73Ge", "quadrupole_coupling_size_MHz": 5.91, "highest_NQR_line_MHz": 0.948}}}, "structure": {"cell": {"a": 7.536, "c": 3.349}, "sites": [["Ti", "3f", 0.2566, 0, 0], ["Ti", "3g", 0.6313, 0, 0.5], ["In", "2c", "1/3", "2/3", 0], ["Ge", "1b", 0, 0, 0.5]], "relaxed_in": "r²SCAN", "starting_structure": "a calculated one from the Alexandria database"}, "ground_state": {"method": "r²SCAN", "program": "dft", "energy_above_hull_meV_per_atom": 53, "magnetic_order": "antiferromagnetic"}, "notes_on_the_results": {"notes": ["Among the atoms of In, Vzz lies along 2 different directions.", "By Löwdin's projections, In's p orbital along the axis of Vzz holds 0.76 electrons, and the two across it 1.02 each on average. These counts move charge from anions to cations, so they compare only between sites with like neighbours, and to about 0.03 electron. In our tests such counts followed large changes of a gradient, but not always those of about 10%.", "At Ti1, Ti2 and Ge, a coarser mesh of k-points may change the gradient by up to a quarter, or by 0.04 × 10²¹ V/m² where it is small.", "The gradients are those of the magnetic state, whose order, uneven filling of the orbitals or slight distortion can give a site a gradient or an asymmetry that the structure's symmetry forbids. Where it makes a site's atoms differ, the largest is given. Vzz runs from +0.62 to +0.77 at Ti1 and from −2.55 to −2.36 at Ti2. An NQR line leaves out the hyperfine field of that order, which would split it.", "Where the asymmetry is near 1, Vzz's sign and axis say little.", "The remaining notes are on the crystal's structure and ground state.", "In its magnetic order, a distortion strains the crystal by up to 0.4% and shifts atoms by up to 0.03 Å, which is averaged out in the structure that is given."]}, "run_times": {"this_property": ["r²SCAN single point with electric field gradients, 2 runs (18 atoms, spin-polarised): 4.3 min (256 k-points) and 9.7 min (600 k-points) on 16 vCPUs (AMD EPYC).", "r²SCAN single point (18 atoms, 392 k-points, spin-polarised): 6.5 min on 16 vCPUs (AMD EPYC).", "Together these used 5.5 vCPU-hours."]}}